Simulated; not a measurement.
{"formula": "Ti3GeC2", "space_group": "P6_3/mmc", "property": "relaxed structure and ground state", "method": {"name": "r²SCAN-L", "program": "VASP 6.6.1", "in_general": "The crystal is relaxed with density functional theory in VASP, a plane-wave PAW code, using r²SCAN-L, a meta-GGA functional that takes the density's Laplacian in place of the orbitals' kinetic energy, with spin. DFT starts from a learned potential's guess (PET-MAD or PET-OMat) where that lies near the starting structure, and from the starting structure too where the guess goes far. A few collinear magnetic orders are tried wherever a moment survives, and the relaxation keeps the starting symmetry unless such an order lowers it. All this is at 0 K, for perfectly ordered crystals, without zero-point energy, spin–orbit coupling, a Hubbard U or long-range dispersion forces. VASP gives the energies, forces and stresses, and our own optimiser moves the atoms and the cell, with the stress corrected for the finite cutoff. With moments it converges badly in VASP at these settings. In our tests on 16 small magnets a tenth of its runs failed, and only four crystals had a result after four or more hours on 16 CPUs. Four elements that it doesn't take here converged in it to energies that seem too low by over 0.1 eV per atom, and a compound could do the same.", "caveats": ["In our tests this functional took one or more elements, which it isn't run on, to energies that seem too low by over 0.1 eV per atom. A compound could do the same."]}, "structure": {"cell": {"a": 3.094, "c": 17.784}, "sites": [["Ti", "2a", 0, 0, 0], ["Ti", "4f", "1/3", "2/3", 0.1329], ["Ge", "2b", 0, 0, 0.25], ["C", "4f", "1/3", "2/3", 0.572]], "relaxed_in": "r²SCAN-L", "starting_structure": "a calculated one from the Materials Project", "before_relaxation": {"space_group": "P6_3/mmc", "cell": {"a": 3.092, "c": 17.814}, "sites": [["Ti", "2a", 0, 0, 0], ["Ti", "4f", "1/3", "2/3", 0.133], ["Ge", "2b", 0, 0, 0.25], ["C", "4f", "1/3", "2/3", 0.572]]}}, "values": {"volume_Å3_per_atom": 12.28, "density_g_per_cm3": 5.41, "formation_energy_eV_per_atom": -0.905, "band_gap_eV": 0.0, "magnetic_order": "none"}, "notes_on_the_results": {"notes": ["Relaxed Ti₃GeC₂: space group P6_3/mmc, 12 atoms in the primitive cell, 12.28 Å³ per atom, 5.41 g/cm³", "Neighbours: Ti1 has 6 C at 2.20 Å and 12 Ti (6 at 2.96 and 6 at 3.09 Å) [TiC₆ octahedron]. Ti2 has 3 C at 2.09 Å, 3 Ge at 2.74 Å and 9 Ti (3 at 2.96 and 6 at 3.09 Å). Ge has 6 Ti at 2.74 Å and 6 Ge at 3.09 Å [anticuboctahedron]. C has 6 Ti (3 at 2.09 and 3 at 2.20 Å) [CTi₆ octahedron, angles 87 to 96°].", "Formation energy: −0.905 eV per atom, from hcp Ti (space group P6_3/mmc), Ge (space group Fd-3m) and graphite (space group P6_3/mmc).", "Magnetism: no moments. No lower state came from starting with parallel spins.", "Band gap (r²SCAN-L): none, so it is a metal. The density of states at the Fermi level, averaged over about 0.1 eV, is 0.31 per eV per atom."]}, "run_times": {"this_calculation": ["VASP, r²SCAN-L single point, 3 runs (12 atoms, light settings): from 3.5 min (200 k-points) to 5.4 min (200 k-points, spin-polarised) on 4 vCPUs (Intel Xeon), summing to 12 min.", "VASP, r²SCAN-L single point (12 atoms, 507 k-points): 9.1 min on 16 vCPUs (AMD EPYC).", "The learned potential PET-OMat, finite-difference Hessian to precondition DFT's relaxation, 2 runs (12 atoms): 10 s each on 4 vCPUs.", "VASP, r²SCAN-L relaxation, 2 runs (12 atoms, 3 steps): 5.3 min (200 k-points) and 13 min (507 k-points) on 16 vCPUs.", "VASP, r²SCAN-L single point with band energies (12 atoms, 507 k-points, bands at 90 k-points): 5.5 min on 16 vCPUs (AMD EPYC).", "Together these used 9.7 vCPU-hours."]}}